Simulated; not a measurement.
{"formula": "Zn2Sb", "space_group": "C2/m", "property": "electric field gradients and quadrupole couplings", "method": {"name": "r²SCAN", "program": "dft", "known_error": "In our tests on 74 crystals, 83 quadrupole couplings of various elements lay typically 10% from the measured ones, and within 25% four times in five, though small ones can be far off."}, "notes": ["The gradients are for atoms at rest. Vzz is the tensor's principal value of largest size. A coupling is the size of eQVzz/h, for the isotope's tabulated quadrupole moment Q (Stone, IAEA, INDC(NDS)-0833, 2021). A site's number counts its element's sites in the structure's order.", "Spin–orbit coupling is left out, which can move the gradients at and beside Sb. In our tests it moved some heavy elements' by next to nothing, and Bi's in Bi₂Se₃ by over half."], "caution": "Some of these results are doubtful; see the notes after them.", "values": {"sites": {"Zn1": {"Vzz_1e21_V_per_m2": -4.79, "asymmetry": 0.0, "isotope": "67Zn", "quadrupole_coupling_size_MHz": 14.1, "highest_NQR_line_MHz": 4.24}, "Zn2": {"Vzz_1e21_V_per_m2": -5.01, "asymmetry": 0.36, "isotope": "67Zn", "quadrupole_coupling_size_MHz": 14.8, "highest_NQR_line_MHz": 4.33}, "Sb": {"Vzz_1e21_V_per_m2": 16.7, "asymmetry": 0.79, "Vzz_axis": "along b", "isotope": "121Sb", "quadrupole_coupling_size_MHz": 220, "highest_NQR_line_MHz": 60.1}}}, "structure": {"cell": {"a": 12.971, "b": 3.468, "c": 5.861, "beta": 115.07}, "sites": [["Zn", "4i", 0.0821, 0, 0.2361], ["Zn", "4i", 0.2433, 0, 0.6702], ["Sb", "4i", 0.3968, 0, 0.1684]], "relaxed_in": "r²SCAN", "starting_structure": "a calculated one from the Alexandria database"}, "ground_state": {"method": "r²SCAN", "program": "dft", "energy_above_hull_meV_per_atom": 157, "magnetic_order": "none"}, "notes_on_the_results": {"notes": ["By Löwdin's projections, Sb's p orbital along the axis of Vzz holds 1.18 electrons, and the two across it 1.41 each on average. These counts move charge from anions to cations, so they compare only between sites with like neighbours, and to about 0.03 electron. In our tests such counts followed large changes of a gradient, but not always those of about 10%.", "At Zn1 and Zn2, a coarser mesh of k-points may change the gradient by up to a quarter, or by 0.04 × 10²¹ V/m² where it is small."]}, "run_times": {"this_property": ["r²SCAN single point with electric field gradients, 2 runs (6 atoms): 11 s (1,536 k-points) and 44 s (3,456 k-points) on 16 vCPUs (Intel Xeon).", "r²SCAN single point (6 atoms, 784 k-points): 44 s on 4 vCPUs (Intel Xeon).", "Together these used 18 vCPU-minutes."]}}